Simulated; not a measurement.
{"formula": "Ba3Ag3Au", "space_group": "C2/m", "property": "orbital make-up of the electronic states", "method": {"name": "r²SCAN, with Löwdin's projections of the states", "program": "our DFT code", "known_error": "In our tests on 61 crystals, our DFT code and VASP agreed within 0.05 eV on a centre and 1 point on a share nine times in ten, but another choice of orbitals often changes a share by 10 to 60% of itself, and typically moves a centre by 0.1 eV, or by 0.3 for an early metal's d and 0.7 for a metal's p."}, "notes": ["Our DFT code projects the states on free atoms' orbitals, made orthogonal by Löwdin's method, and our own script averages over energy, so counts and shares are approximate.", "A shell's centre is the mean energy of the middle 80% of its filled states, over all its element's atoms, and its marks are the means around their 10% and 90% points. Its count includes its share of the bonds, so a formally empty shell has one too.", "Energies are from the Fermi level, and states are counted down to −12 eV, or −17 for Ba 5p. A shell may have gaps between its marks, so its centre is a mean and needn't be a level. Weight in a distant band can pull a mark far out, and the centre too.", "Densities of states are of both spins, and are converged to about 5%, except beside narrow peaks and in dips. Those at the Fermi level are averaged over about 0.1 eV, so beside a steep edge they take in its tail.", "The rest of the states lies in shells that aren't named, such as most elements' outer s, or in no orbital, as between the atoms. Most metals' empty p shells aren't projected on, so their neighbours' counts and shares take in part of that weight.", "The empty d shell of Ba is projected on for the shares, and not for the counts.", "The d shell of Ba is wide enough to take in part of the neighbours' states, so its weight at the Fermi level can be too high.", "These states are calculated without spin–orbit coupling, which would split Au 5d and Ba 5p."], "values": {"filled_shells": {"Ba 5p": {"electrons_per_atom": 6.0, "centre_eV": -14.36, "lower_mark_eV": -14.6, "upper_mark_eV": -14.2}, "Ag 4d": {"electrons_per_atom": 9.9, "centre_eV": -4.93, "lower_mark_eV": -5.5, "upper_mark_eV": -4.2}, "Au 5d": {"electrons_per_atom": 9.8, "centre_eV": -4.5, "lower_mark_eV": -5.5, "upper_mark_eV": -3.8}}, "states_at_the_fermi_level_per_eV_per_atom": 0.65, "mean_states_per_eV_per_atom_in_ranges_from_the_fermi_level": {"−1.5 to 0 eV": 0.34, "−0.3 to 0 eV": 0.57, "0 to 0.3 eV": 0.65, "0 to 1.5 eV": 0.99}, "shares_at_the_fermi_level_percent": {"Ba 5d": 60, "Ag 4d": 2, "Au 5d": 1, "the rest": 37}, "states_at_the_fermi_level_per_eV_per_atom_of_its_element": {"Ba 5d": 0.91, "Ag 4d": 0.028, "Au 5d": 0.048}}, "structure": {"cell": {"a": 12.172, "b": 4.745, "c": 17.22, "beta": 110.26}, "sites": [["Ba", "4i", 0.0265, 0, 0.2665], ["Ba", "4i", 0.1765, 0, 0.5779], ["Ba", "4i", 0.3249, 0, 0.9043], ["Ag", "4i", 0.0577, 0, 0.9438], ["Ag", "4i", 0.3216, 0, 0.2682], ["Ag", "4i", 0.4719, 0, 0.5771], ["Au", "4i", 0.3936, 0, 0.1258]], "relaxed_in": "r²SCAN", "starting_structure": "a calculated one from the Alexandria database"}, "ground_state": {"method": "r²SCAN", "program": "our DFT code", "energy_above_hull_meV_per_atom": 26, "magnetic_order": "none"}, "notes_on_the_results": {"notes": ["Within 1.5 eV of the Fermi level the density of states, per eV and atom and averaged over about 0.1 eV, is highest (1.41) at +1.15 eV. Within 1.5 eV of the Fermi level it is lowest (0.20) at −0.95 eV."]}, "run_times": {"this_property": ["Our DFT code, r²SCAN single point with density of states, 2 runs (14 atoms, 8×8×8 k-mesh, 15×15×15 k-mesh for the density of states): 6.0 to 7.0 min each on 16 vCPUs (AMD EPYC).", "Of these, the runs added for the analysis of the shells (methods run: r²SCAN) used 1.9 vCPU-hours.", "Of these, the runs added for the analysis of the Fermi level (methods run: r²SCAN) used 95 vCPU-minutes.", "A calculation may also rest on runs that weren't added for it."]}}